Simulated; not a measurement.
{"formula": "Ti4IrAl", "space_group": "C2/m", "property": "electric field gradients and quadrupole couplings", "method": {"name": "r²SCAN", "program": "dft", "known_error": "These runs use's own PAW data, which differ from the ground state's."}, "notes": ["The gradients are for atoms at rest. Vzz is the tensor's principal value of largest size. A coupling is the size of eQVzz/h, for the isotope's tabulated quadrupole moment Q (Stone, IAEA, INDC(NDS)-0833, 2021). A site's number counts its element's sites in the structure's order.", "Spin–orbit coupling is left out, which can move the gradients at and beside Ir. In our tests it moved some heavy elements' by next to nothing, and Bi's in Bi₂Se₃ by over half."], "caution": "Some of these results are doubtful; see the notes after them.", "structure": {"cell": {"a": 10.36, "b": 3.101, "c": 6.211, "beta": 107.32}, "sites": [["Ti", "4i", 0.3341, 0, 0.6738], ["Ti", "4i", 0.3386, 0, 0.1608], ["Ir", "2a", 0, 0, 0], ["Al", "2c", 0, 0, 0.5]], "relaxed_in": "r²SCAN", "starting_structure": "a calculated one from the Alexandria database"}, "values": {"sites": {"Ti1": {"Vzz_1e21_V_per_m2": 2.73, "asymmetry": 0.68, "isotope": "49Ti", "quadrupole_coupling_size_MHz": 16.3, "highest_NQR_line_MHz": 3.33}, "Ti2": {"Vzz_1e21_V_per_m2": 2.99, "asymmetry": 0.35, "isotope": "49Ti", "quadrupole_coupling_size_MHz": 17.9, "highest_NQR_line_MHz": 3.78}, "Ir": {"Vzz_1e21_V_per_m2": 12.8, "asymmetry": 0.9, "Vzz_axis": "along b", "isotope": "191Ir", "quadrupole_coupling_size_MHz": 252, "highest_NQR_line_MHz": 142}, "Al": {"Vzz_1e21_V_per_m2": -1.33, "asymmetry": 0.98, "isotope": "27Al", "quadrupole_coupling_size_MHz": 4.71, "highest_NQR_line_MHz": 1.25}}}, "ground_state": {"method": "r²SCAN", "program": "dft", "energy_above_hull_meV_per_atom": 59, "magnetic_order": "none"}, "notes_on_the_results": {"notes": ["By Löwdin's projections in the DFT code, Ir's d orbitals hold 7.97 electrons, and dxy + dx²−y² − (dxz + dyz)/2 − dz² is +0.01, with z along the axis of Vzz. These counts move charge from anions to cations, so they compare only between sites with like neighbours, and to about 0.03 electron. A positive imbalance makes Vzz more positive, but uneven p orbitals, which aren't counted, often outweigh it.", "The gradient at Ir is less sure than the known error says.", "At Ti1, Ti2 and Al, a coarser mesh of k-points may change the gradient by up to a quarter, or by 0.04 × 10²¹ V/m² where it is small.", "Where the asymmetry is near 1, Vzz's sign and axis say little."]}, "run_times": {"this_property": ["r²SCAN single point with electric field gradients (6 atoms, 4,320 k-points): 3.0 min on 4 vCPUs (Intel Xeon).", "r²SCAN single point with electric field gradients on a coarser k-mesh as a check (6 atoms, 1,920 k-points): 31 s on 4 vCPUs (Intel Xeon).", "r²SCAN single point (6 atoms, 972 k-points): 36 s on 4 vCPUs (AMD EPYC).", "Together these used 16 vCPU-minutes."]}}